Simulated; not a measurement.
{"formula": "Ag7AsS6", "space_group": "P2_13", "property": "a calculation that gave no result", "of": "the paramagnet's gap, local moments and mass enhancement, from its d electrons' repulsion", "method": {"name": "DFT+DMFT, starting from the crystal as relaxed in r²SCAN", "program": "Quantum ESPRESSO 7.5", "settings": {"double_counting": "fixed", "kelvin": 600, "anion_u": true}, "in_general": "Dynamical mean-field theory solves open d shells' density–density repulsion by quantum Monte Carlo, without magnetic order, spin–orbit coupling or correlations between atoms. It starts from DFT, with a fixed U lowering anions' p levels. U is from linear response (±0.5 eV), and J 70% of the atom's. Gaps are mostly within 1 eV of measurement (Fe₂O₃'s is nearly doubled), γ within about threefold. Some Mott insulators stay metallic. Its bands are r²SCAN's, or PBEsol's if that loop fails, lets a d count run away or loses a high spin. In our tests its gaps on r²SCAN's and PBEsol's bands differed by up to about 0.8 eV, either way. On r²SCAN's its γ was lower in 9 of 10 metals, typically by 15%, and so further below measurement in 8. On r²SCAN's bands over a third of the high-spin oxides of Mn, Fe and Co didn't settle, and so got no values. On PBEsol's, the fluoride MnF₂'s gap is 2 to 4 eV too narrow. Quantum ESPRESSO gives the bands and U. TRIQS gives the orbitals and lattice sums, and w2dynamics the Monte Carlo, which TRIQS repeats. Our own scripts run the loop, fit the self-energy, and derive gaps, masses and γ."}, "notes": ["Its times may leave out other runs that it had begun."], "structure": {"cell": {"a": 10.51}, "sites": [["Ag", "4a", 0.349, 0.349, 0.349], ["Ag", "12b", 0.0126, 0.2792, 0.0097], ["Ag", "12b", 0.0742, 0.8998, 0.7353], ["As", "4a", 0.7482, 0.7482, 0.7482], ["S", "4a", 0.217, 0.217, 0.217], ["S", "4a", 0.4819, 0.4819, 0.4819], ["S", "4a", 0.8691, 0.8691, 0.8691], ["S", "12b", 0.1294, 0.1219, 0.8631]], "relaxed_in": "r²SCAN", "starting_structure": "a measured one from the Crystallography Open Database"}, "notes_on_the_results": {"notes": ["In PBEsol without spin, the d shells of Ag1, Ag2 and Ag3 have under 0.25 states in the nearest 1.5 eV of the filled bands or of the empty ones. That is this method's cut-off, so it finds no open shell to correlate."]}, "run_times": {"this_calculation": ["Quantum ESPRESSO, PBEsol ground state with its orbital projections (56 atoms): 10 min on 16 vCPUs (AMD EPYC)."]}}